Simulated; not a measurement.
{"formula": "Na4NiMn3S8", "space_group": "R-3m", "property": "relaxed structure and formation energy", "method": {"name": "r²SCAN", "program": "dft", "known_error": "On magnetic metals in our tests, it missed measured formation enthalpies by 0.08 eV per atom and volumes by 2% on average. Its competing phases and elements may have used any of our builds. Put on one zero, their energies agreed within 0.13 meV per atom in nine of ten, but about one magnetic run in fifty ended in another state."}, "notes": ["A learned potential took the relaxation's first steps, and DFT finished it. No distortion of lower symmetry was looked for, except any that an order of spins or orbitals brings, so the crystal may be unstable against one.", "The hull is built from a list of measured and predicted phases of these elements, in the same method. Most of those were relaxed by a learned potential and then loosely by DFT, which in a few left the potential's cell as it was.", "In our tests the cohesive energies of 22 transition metals missed by 0.4 eV per atom on average, and a compound carries its elements' errors in proportion.", "The states at the Fermi level are averaged over about 0.1 eV.", "A label such as Na1 counts that element's sites, in the structure's order.", "Our list of phases has no other structure of this formula, so none was compared.", "Without a U, r²SCAN can turn an insulating sulfide or selenide with moments into a metal, as r²SCAN did GaV₄S₈ in our tests, though most such metals had no gap in HSE06 either.", "r²SCAN can give a metal moments that are too large, or that the real one lacks, and can choose the wrong order."], "structure": {"cell": {"a": 7.15, "c": 19.444}, "sites": [["Na", "3a", 0, 0, 0], ["Na", "9e", 0.5, 0, 0], ["Ni", "3b", 0, 0, 0.5], ["Mn", "9d", 0.5, 0, 0.5], ["S", "6c", 0, 0, 0.2377], ["S", "18h", 0.1648, 0.8352, 0.1012]], "relaxed_in": "r²SCAN", "before_relaxation": {"source": "a calculated one from the Alexandria database", "space_group": "R-3m", "cell": {"a": 7.15, "c": 19.532}, "sites": [["Na", "3a", 0, 0, 0], ["Na", "9e", 0.5, 0, 0], ["Ni", "3b", 0, 0, 0.5], ["Mn", "9d", 0.5, 0, 0.5], ["S", "6c", 0, 0, 0.2362], ["S", "18h", 0.1663, 0.8337, 0.1026]]}}, "values": {"formation_energy_eV_per_atom": -1.027, "energy_above_hull_meV_per_atom": 25, "cohesive_energy_eV_per_atom": 3.67, "band_gap_eV": 0.0, "states_at_fermi_level_per_eV_per_atom": 0.26, "unenhanced_sommerfeld_coefficient_mJ_per_K2_per_mol_of_atoms": 0.62, "density_g_per_cm3": 3.31, "volume_Å3_per_atom": 17.94, "magnetic_order": "ferrimagnetic", "kind_of_order_is_decided_in_this_method": true, "net_moment_μB_per_formula_unit": 9.0, "dimensions_of_bonding": 3, "is_polar": false, "nearest_neighbours_Å": {"Mn–S": 2.42, "Ni–S": 2.45, "Na–S": 2.78}, "neighbours": {"Na1": "6 S at 2.83 Å [NaS₆ octahedron, angles 77 to 103°]", "Na2": "6 S (2 at 2.78 and 4 at 2.86 Å) [NaS₆ octahedron, angles 78 to 102°]", "Ni": "6 S at 2.45 Å [NiS₆ octahedron, angles 85 to 95°]", "Mn": "6 S (4 at 2.42 and 2 at 2.48 Å) [MnS₆ octahedron, angles 86 to 94°]", "S1": "3 Mn at 2.48 Å and 3 Na at 2.78 Å", "S2": "2 Mn at 2.42 Å, 1 Ni at 2.45 Å and 3 Na (1 at 2.83 and 2 at 2.86 Å)"}, "shortest_distances_of_other_pairs_Å": {"Na–Na": 3.58, "Ni–Mn": 3.58, "Mn–Mn": 3.58, "Na–Ni": 3.84, "Na–Mn": 3.84}, "lowest_mixture_of_other_formulas": [{"formula": "NaMnS2", "space_group": "Pmn2_1", "share_of_atoms": 0.75, "formation_energy_eV_per_atom": -1.146, "structure_is_by_analogy": true}, {"formula": "Ni3S4", "space_group": "Fd-3m", "share_of_atoms": 0.109, "formation_energy_eV_per_atom": -0.484, "structure_is_from": "the Materials Project"}, {"formula": "Na2S", "space_group": "Fm-3m", "share_of_atoms": 0.094, "formation_energy_eV_per_atom": -1.274, "structure_is_from": "the Materials Project"}, {"formula": "NiS2", "space_group": "Pa-3", "share_of_atoms": 0.047, "formation_energy_eV_per_atom": -0.429, "structure_is_from": "the Materials Project"}], "energy_above_that_mixture_meV_per_atom": 25}, "notes_on_the_results": {"notes": ["Through its 6 S, Na1 shares edges with 6 Na and 6 Mn, and corners with 6 Ni. Through its 6 S, Na2 shares edges with 6 Na, 2 Ni and 4 Mn, and corners with 6 Mn. Through its 6 S, Ni shares edges with 6 Na and 6 Mn, and corners with 6 Na. Through its 6 S, Mn shares edges with 6 Na, 2 Ni and 4 Mn, and corners with 6 Na.", "The formation energy is relative to bcc Na, ferromagnetic fcc Ni, antiferromagnetic δ-Mn (lower in r²SCAN than its usual form) and orthorhombic S₈."]}, "run_times": {"relaxation_and_ground_state": ["The learned potential PET-OMat, first guess at the structure, which DFT may not use (16 atoms): 6 s on 4 vCPUs (AMD EPYC).", "r²SCAN single point, 4 runs (16 atoms, spin-polarised): from 14 s (50 k-points) to 28 s (128 k-points, light settings) on 4 vCPUs (Intel Xeon), summing to 92 s.", "r²SCAN single point, 9 runs (spin-polarised): from 4 s (16 atoms, 5×5×5 k-mesh, light settings) to 45 s (32 atoms, 400 k-points) on 16 vCPUs, summing to 2.6 min.", "r²SCAN relaxation, 3 runs (spin-polarised): from 12 s (16 atoms, 162 k-points, 5 steps) to 16 s (32 atoms, 81 k-points, 5 steps) on 16 vCPUs (Intel Xeon), summing to 44 s.", "r²SCAN single point with band energies, 3 runs (16 atoms, 800 k-points, spin-polarised): from 30 s (bands at 20 k-points) to 60 s (bands at 11 k-points) on 16 vCPUs (Intel Xeon), summing to 2.0 min.", "Together these used 92 vCPU-minutes."]}}